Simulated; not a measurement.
{"formula": "BaRh2Ge4S6", "space_group": "Pbca", "property": "surface energy and band edges", "of": {"face": "(0 1 0)", "termination": "half a plane of Ba, with S at 1.51 Å beneath it as cut"}, "method": {"name": "r²SCAN on a slab, with HSE06 for the band edges that are marked so", "program": "dft", "known_error": "In our tests on ten faces, ionisation energies were on average 0.4 eV off in HSE06 and 0.8 in r²SCAN, and up to 1.1 and 1.7 too low (MgO), and seven faces' affinities 0.3 and 0.4 eV off on average, and up to 0.9 and 1.2; the surface energy is untested."}, "notes": ["The cut leaves half of one plane on each side, and a face that ends in a whole plane can have very different values.", "The cut breaks 28.2 Ba–S (3.31 to 3.38 Å) bonds per nm², for the two new faces together.", "The slab is bare and stoichiometric. A learned potential (PET-OMat) chose its cut and starting positions, from which r²SCAN relaxed it, with its middle held. A reconstruction may have been missed.", "The remaining notes are on the crystal's structure and ground state.", "The gap in r²SCAN is typically 20 to 30% too narrow, by our tests."], "structure": {"cell": {"a": 5.93, "b": 29.333, "c": 5.989}, "sites": [["Ba", "4a", 0, 0, 0], ["Rh", "8c", 0.0126, 0.2005, 0.4953], ["Ge", "8c", 0.0815, 0.6234, 0.9187], ["Ge", "8c", 0.1101, 0.6841, 0.3799], ["S", "8c", 0.0041, 0.5516, 0.0044], ["S", "8c", 0.0119, 0.1135, 0.9625], ["S", "8c", 0.1258, 0.2233, 0.8813]], "relaxed_in": "r²SCAN", "starting_structure": "a measured one from the Crystallography Open Database", "slab": {"atoms": 104, "thickness_A": 58.7, "surface_cell": {"a": 5.93, "b": 5.99, "gamma": 90.0}}}, "values": {"surface_energy_J_per_m2": 0.71, "ionisation_energy_eV": 2.39, "electron_affinity_eV": 0.8, "ionisation_energy_hse06_eV": 2.62, "electron_affinity_hse06_eV": 0.56, "gap_at_face_eV": 1.59, "tensile_surface_stress_averaged_over_directions_N_per_m": -0.3, "outer_atoms_move_out_from_slab_middle_A": {"Ba": -0.6}}, "ground_state": {"method": "r²SCAN", "program": "dft", "energy_above_hull_meV_per_atom": 13, "magnetic_order": "none"}, "notes_on_the_results": {"notes": ["The band edges in HSE06 rest on its gap for the crystal, of 2.06 eV. In our tests on eight semiconductors of Ru or Ir, HSE06's gaps were 0.3 eV wider than measured on average, and r²SCAN's were the nearer in six."]}, "run_times": {"this_property": ["The learned potential PET-OMat, first guess at the structure, which DFT may not use (52 atoms): 10 s on 4 vCPUs (Intel Xeon).", "The learned potential PET-OMat, screening and relaxations of candidate slabs, 4 runs: from 3.4 min (at most 128 atoms, 1 face) to 10 min (at most 200 atoms, 6 faces) on 16 vCPUs (AMD EPYC), summing to 26 min.", "r²SCAN relaxation in a fixed cell, 4 runs (cell with vacuum): from 44 s (104 atoms, 9 k-points, 2 steps) to 6.2 min (156 atoms, 4 k-points, 6 steps) on 16 vCPUs, summing to 10 min.", "r²SCAN relaxation in a fixed cell (52 atoms, 9 k-points, cell with vacuum, 5 steps): 1.9 min on 4 vCPUs (Intel Xeon 6975P-C).", "r²SCAN relaxation in a fixed cell (104 atoms, 3 k-points, cell with vacuum, 7 steps): 6 s on one H100 GPU.", "r²SCAN single point, 6 runs: from 37 s (52 atoms, 16 k-points) to 3.7 min (52 atoms, 16 k-points, cell with vacuum) on 4 vCPUs, summing to 14 min.", "r²SCAN single point, 6 runs (cell with vacuum): from 19 s (52 atoms, 9 k-points) to 3.4 min (156 atoms, 5 k-points) on 16 vCPUs, summing to 11 min.", "r²SCAN single point with band energies, 5 runs: from 11 s (52 atoms, 18 k-points, bands at 1 k-point) to 19 min (156 atoms, 5 k-points, bands at 13 k-points, cell with vacuum) on 16 vCPUs, summing to 31 min.", "HSE06 single point with band energies (52 atoms, 9 k-points, bands at 2 k-points): 55 s on 32 vCPUs (Intel Xeon).", "HSE06 single point, 3 runs (cell with vacuum): from 1.9 min (52 atoms, 9 k-points) to 19 min (104 atoms, 3 k-points) on 16 vCPUs, summing to 29 min.", "Together these used 30 vCPU-hours and 6 s of an H100.", "These runs were for 3 cuts of its faces together."]}}